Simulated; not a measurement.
{"formula": "CuO", "space_group": "P4_2/mmc", "property": "core-level shift in X-ray photoemission", "of": {"line": "O 1s", "reference": "IrO₂, in space group 136"}, "method": {"name": "r²SCAN without spin–orbit coupling, with a core electron taken out of one atom in a supercell of 72 atoms, and the valence electrons relaxed (ΔSCF). Our own script subtracts the reference crystal's result", "program": "VASP 6.6.1, with our DFT code and pydefect 0.10.1 for a charged supercell's images", "known_error": "Our only tests on magnets were ten lines of Fe, Co, Ni, NiO, Co₃Sn₂S₂, CuBi₂O₄ and VN (to which r²SCAN gives moments), of which divalent Cu's lay 1.5 eV below the measured one, and the others from 0.7 below to 0.4 above, while in ionic oxides without moments most lines were about 1 eV too high."}, "notes": ["The spins were started in the crystal's antiferromagnetic order. The reference, IrO₂, is calculated with no moments allowed, so any shift includes what the moments themselves do.", "The hole leaves the supercell charged. The screening part includes a correction of +0.27 eV for its periodic images, with the electrons' permittivity of 7.5 to 10.5 that our DFT code gives in PBEsol+U.", "Counted from the valence band's top, as the known error's measurements of such crystals are too, a shift tells as much of that top as of the atom's charge. Counted from the Fermi level, as most spectra are, the line would lie higher by up to that top's real distance from the conduction band. The top is r²SCAN's, whose error differs between kinds of state, so a small shift between two crystals with unlike tops may be the functional's.", "A positive shift is a higher binding energy than the reference's. The initial-state part is from the level's depth in the ground state, and the screening part is positive where the hole is screened less well than in the reference. Satellites, vibrations and surfaces are left out.", "The level's depth is from the crystal's own cell, and the screening part from two runs of the supercell with the same settings, with the hole and without. There the hole's atom is a species of its own, and the others may have softer PAW files.", "The reference was calculated at its measured structure.", "The remaining notes are on the crystal's structure and ground state.", "A real form can lie above another if it is made at high pressure or temperature. DFT can also misrank two forms, as r²SCAN puts rutile above anatase, and hcp Co above bcc.", "r²SCAN binds monovalent Cu in oxides too weakly against divalent Cu and the metal, by about 0.1 eV for each Cu atom in our test against measurement. So it makes Cu₂O unstable against CuO and Cu, though the real one is stable.", "r²SCAN can choose the wrong magnetic order, or give one to a crystal that really has none."], "caution": "The crystal's structure or ground state is in some doubt; see the notes after the results.", "structure": {"cell": {"a": 2.894, "c": 5.141}, "sites": [["Cu", "2c", 0, 0.5, 0], ["O", "2e", 0, 0, 0.25]], "relaxed_in": "r²SCAN", "starting_structure": "a measured one from the Crystallography Open Database"}, "values": {"binding_energy_from_the_valence_band_top_eV": 529.46, "binding_energy_shift_eV": -0.54, "initial_state_part_eV": -1.03, "screening_part_eV": 0.49, "counted_from": "the valence band's top", "reference_counted_from": "the Fermi level"}, "ground_state": {"method": "r²SCAN", "program": "our DFT code", "energy_above_hull_meV_per_atom": 9, "magnetic_order": "antiferromagnetic"}, "notes_on_the_results": {"notes": ["The remaining notes are on the crystal's structure and ground state.", "Its volume ends 6% larger than in the measured structure from which it began, which is beyond the usual error.", "The crystal's relaxation began in space group C2/c with 4 atoms in the primitive cell, and ended within 0.03 Å of the higher symmetry of space group P4_2/mmc.", "The crystal lies 9 meV per atom above another structure of this formula, one from the Materials Project in space group C2/c. That structure was calculated in its measured magnetic order, which our search of orders doesn't reach.", "Without a U, the gap in r²SCAN of a compound with moments on an open d shell can be several times too narrow."]}, "run_times": {"this_property": ["Our DFT code, PBEsol+U DFPT permittivity and Born charges with their ground state (8 atoms, 392 k-points, 896-point k-mesh for the field's response in a reduced basis, spin-polarised): 9.5 min on 16 vCPUs (AMD EPYC).", "pydefect, image-charge correction: 3 s on 4 vCPUs (AMD EPYC).", "Its runs, timed or not, include those on its reference."]}}